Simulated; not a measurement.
{"material": "amorphous SiO₂/largely crystalline HfO₂ with an oxide layer of 75% Pa and 25% Ga", "family": "dipole layers between amorphous silica and largely crystalline hafnia", "design": {"dopant": "Pa", "codopant": "Ga", "share": 25}, "added_cations_1e14_per_cm2": {"Ga": 1.81, "Pa": 5.44}, "method": "Learned potentials made this structure. NEP89 quenched the two films, and PET-MAD relaxed them, and then, with every mass set to 25 u, melted the middle of the stack at 5000 K, held it at 3200 K for 4.5 ps, cooled it to 1400 K in 9 ps and then to 100 K, and relaxed it. r²SCAN at 500 eV (PAW, Γ point, dipole correction) then relaxed it for up to 12 steps, towards 0.12 eV/Å. Atoms tagged 0 stayed where the potentials put them, and those tagged 2 moved as one body. The undoped stacks' and crystalline oxides' values were calculated beforehand in the DFT code, with the same PAW files. A threshold shift is the vacuum step of a blank, which is the same stack with a layer of HfO₂, less this stack's.", "check_against_measurements": "This method missed its check: for six elements, differences between mean shifts were 0.32 V off, where 0.25 was allowed and predicting no change gives 0.44. That supports a large change's direction, and not its size. The other quantities are unchecked. No measured shift was compared for Ga. No measured shift was compared for Pa.", "limits": "There is no silicon channel, gate metal or fixed charge, and the layer was put at the interface by hand. The potentials have no explicit long-range electrostatics. PET-MAD's energies favour large dipoles more than r²SCAN's do, so it probably exaggerates differences between layers. The slab's free faces can set its gap. The melt's height is fixed by an assumed volume for each oxide, which the added thickness mostly repeats.", "note": "This is one small glass. Its step scatters from glass to glass by 0.6 to 1.2 V, depending on the layer, so only the mean of many is a prediction. A state's shares are as the DFT code divides it among the atoms, and another division would give other shares.", "zero_of_the_shifts": "The blank only adds HfO₂ to HfO₂, which should shift nothing, yet its vacuum step lies 0.26 ± 0.05 V from that of the stack with no layer, for an unknown cause. So the zero of these shifts is unsure by about that much, and those from the blank were mostly more negative than the measured ones. This layer's mean shift is negative from the blank and positive from the stack with no layer, so the calculation doesn't show which way it moves a threshold.", "threshold_shift_of_all_cells_V": {"mean": -0.136, "standard_error": 0.065, "cells": 128, "mean_from_the_stack_with_no_layer": 0.129}, "r2SCAN": {"vacuum_step_hafnia_less_silica_eV": -1.178, "slab_gap_eV": 2.965, "highest_filled_state_shares": {"O": 0.95, "Si": 0.0, "Hf": 0.05, "Pa": 0.0, "Ga": 0.0}, "lowest_empty_state_shares": {"O": 0.1, "Si": 0.0, "Hf": 0.0, "Pa": 0.89, "Ga": 0.0}, "threshold_shift_V": 0.381, "largest_force_left_eV_per_angstrom": 0.092, "dopants": {"Ga": {"effective_coordination_number": 4.27, "oxygen_bond_angstrom": 1.899, "share_of_its_oxygens_on_Si": 0.0, "share_of_its_oxygens_on_Hf": 1.0}, "Pa": {"effective_coordination_number": 4.74, "oxygen_bond_angstrom": 2.138, "share_of_its_oxygens_on_Si": 0.48, "share_of_its_oxygens_on_Hf": 0.52}}, "Si_O_Si_bridges": 41, "oxygens_on_one_Si": 14, "O_O_bonds": 0}, "structure_from_the_learned_potentials": {"cell_angstrom": [10.5, 10.5, 29.0], "elements": "O Si O O Si O O O Si O O O Si Si O O Si O O Si Si Si O O O O O O O Si Si O O Si O Si Si O Si O O O O O O O Si O O Si O Si O Si O Si O O O Si O O O Si O O Si Si O O O O O O Hf O O Hf O Hf O Hf O O Hf O O O O O O Hf O O Hf Hf O O Hf O Hf O O O O O O Hf Hf Hf O Hf O Hf Hf O Hf O O O O Hf O O O Hf Hf O O Hf O O O Hf O O Hf O O O Hf O O O O O O O O O O O Pa Pa O Ga O O O Ga Pa O O O O O Pa Pa O Pa", "tags": "11101001111001111000000001101101110011010000100011111010011010010000101122212222121121212211212111112211211111222112112211221221122212111222122111111111111111111111111111", "positions_angstrom": [[0.292, 8.287, 12.182], [2.851, 7.099, 14.012], [5.964, 6.138, 8.956], [5.727, 4.44, 7.165], [5.842, 8.068, 11.099], [9.86, 3.636, 5.765], [4.069, 10.345, 7.504], [9.286, 9.307, 10.356], [2.111, 0.988, 10.778], [6.844, 3.77, 9.437], [5.995, 6.764, 12.072], [3.89, 1.062, 5.161], [5.192, 7.603, 5.949], [6.442, 2.573, 12.281], [0.916, 5.149, 10.165], [3.19, 5.834, 9.019], [1.621, 6.251, 9.191], [2.062, 2.992, 5.514], [9.553, 6.292, 5.923], [6.739, 4.906, 8.322], [4.602, 10.347, 5.958], [10.162, 10.208, 6.391], [0.714, 2.523, 7.701], [4.682, 3.587, 5.077], [3.867, 2.398, 7.42], [7.216, 7.998, 10.207], [2.105, 1.978, 12.065], [0.279, 1.008, 5.594], [8.73, 2.001, 8.898], [8.374, 8.58, 9.242], [3.622, 2.554, 5.8], [1.608, 7.668, 9.991], [7.271, 3.824, 12.911], [9.41, 9.118, 11.97], [6.201, 0.14, 6.126], [4.479, 6.776, 8.793], [1.734, 8.401, 11.449], [2.103, 9.949, 11.209], [4.22, 1.172, 8.446], [3.327, 1.214, 9.755], [7.399, 4.626, 5.189], [4.439, 8.884, 5.251], [8.222, 4.952, 7.636], [5.248, 6.187, 5.155], [5.845, 1.406, 8.84], [1.017, 6.368, 7.631], [5.783, 4.693, 5.572], [9.318, 7.638, 8.259], [0.591, 3.418, 16.736], [10.453, 4.76, 11.441], [0.704, 8.235, 16.923], [5.677, 10.325, 13.428], [1.418, 6.619, 14.659], [8.778, 4.847, 6.09], [9.598, 0.135, 12.533], [7.301, 9.563, 6.629], [8.658, 9.953, 5.85], [0.686, 1.339, 10.055], [2.745, 7.746, 12.502], [10.303, 7.266, 7.015], [7.23, 1.859, 11.039], [10.142, 0.188, 7.945], [4.367, 7.405, 7.32], [7.178, 2.183, 9.47], [7.586, 9.566, 8.231], [0.325, 8.695, 6.361], [10.347, 1.604, 8.712], [0.586, 2.57, 6.086], [4.68, 3.86, 17.306], [6.732, 8.081, 6.226], [6.41, 1.279, 13.27], [4.596, 7.894, 10.019], [8.674, 9.343, 21.908], [5.175, 6.62, 22.108], [1.676, 8.094, 23.494], [4.879, 3.283, 14.601], [3.417, 1.698, 23.917], [10.422, 0.258, 22.387], [5.168, 4.091, 21.911], [10.422, 5.507, 22.394], [5.864, 6.451, 17.849], [5.177, 8.094, 23.498], [3.482, 5.454, 20.298], [6.947, 5.394, 15.354], [6.923, 0.256, 22.395], [1.934, 5.383, 18.042], [6.921, 1.696, 23.922], [6.922, 5.412, 20.308], [10.425, 9.389, 23.861], [1.673, 6.62, 22.106], [2.346, 2.963, 19.109], [2.736, 3.473, 17.078], [1.672, 1.37, 22.102], [9.262, 10.366, 15.5], [8.669, 2.843, 23.498], [0.415, 6.688, 18.19], [3.039, 0.047, 20.055], [3.887, 8.078, 19.693], [8.561, 4.27, 19.676], [0.077, 5.256, 20.116], [1.669, 2.842, 23.495], [6.928, 9.39, 23.871], [10.067, 2.59, 19.499], [1.012, 1.41, 14.598], [3.424, 6.95, 23.917], [9.405, 6.067, 14.178], [3.517, 8.201, 15.027], [1.238, 1.321, 19.438], [7.664, 6.328, 17.035], [8.582, 8.547, 19.864], [10.421, 1.695, 23.918], [3.423, 5.507, 22.392], [8.674, 6.62, 22.107], [5.297, 9.641, 19.6], [0.326, 4.808, 15.127], [8.672, 1.373, 22.105], [10.208, 1.675, 16.257], [9.557, 3.125, 14.687], [3.427, 9.392, 23.869], [10.426, 6.948, 23.922], [6.327, 9.649, 14.736], [8.556, 1.183, 19.299], [5.18, 9.341, 21.912], [5.173, 1.369, 22.108], [6.577, 8.064, 19.937], [8.676, 8.094, 23.495], [6.922, 5.505, 22.396], [8.098, 8.1, 16.142], [8.854, 6.86, 18.798], [3.422, 0.256, 22.392], [6.912, 4.138, 23.872], [1.679, 9.341, 21.908], [1.245, 9.407, 14.487], [5.169, 2.844, 23.497], [6.988, 0.108, 20.303], [10.236, 0.15, 20.295], [5.237, 6.394, 19.669], [8.663, 4.093, 21.914], [6.927, 6.946, 23.923], [1.669, 4.091, 21.912], [7.314, 10.165, 16.44], [10.415, 4.138, 23.868], [3.418, 4.141, 23.869], [5.705, 9.827, 17.745], [9.839, 3.252, 11.289], [3.119, 1.532, 16.445], [7.436, 2.701, 19.755], [0.855, 0.722, 17.652], [9.886, 5.955, 16.573], [8.408, 8.287, 12.935], [2.324, 4.087, 15.127], [8.448, 9.709, 18.35], [6.393, 3.383, 16.182], [7.699, 6.032, 13.074], [4.093, 0.218, 13.734], [2.212, 8.775, 20.14], [7.916, 4.406, 17.733], [0.604, 8.097, 19.673], [0.827, 4.45, 12.855], [1.866, 4.608, 19.856], [10.084, 8.323, 15.155], [8.443, 1.55, 17.295], [6.202, 1.432, 16.179], [5.707, 9.404, 12.037], [4.935, 3.114, 11.907], [9.2, 5.763, 11.512], [2.922, 10.243, 15.413], [10.385, 2.044, 12.92], [3.769, 5.789, 13.669], [3.436, 3.749, 13.288]]}, "structure_after_r2SCAN": {"cell_angstrom": [10.5, 10.5, 29.0], "elements": "O Si O O Si O O O Si O O O Si Si O O Si O O Si Si Si O O O O O O O Si Si O O Si O Si Si O Si O O O O O O O Si O O Si O Si O Si O Si O O O Si O O O Si O O Si Si O O O O O O Hf O O Hf O Hf O Hf O O Hf O O O O O O Hf O O Hf Hf O O Hf O Hf O O O O O O Hf Hf Hf O Hf O Hf Hf O Hf O O O O Hf O O O Hf Hf O O Hf O O O Hf O O Hf O O O Hf O O O O O O O O O O O Pa Pa O Ga O O O Ga Pa O O O O O Pa Pa O Pa", "tags": "11101001111001111000000001101101110011010000100011111010011010010000101122212222121121212211212111112211211111222112112211221221122212111222122111111111111111111111111111", "positions_angstrom": [[0.292, 8.247, 12.147], [2.862, 7.006, 13.907], [5.957, 6.124, 8.967], [5.727, 4.44, 7.165], [5.837, 8.056, 11.048], [9.86, 3.636, 5.765], [4.069, 10.345, 7.504], [9.292, 9.286, 10.327], [2.122, 0.932, 10.739], [6.844, 3.752, 9.425], [5.972, 6.763, 12.036], [3.89, 1.062, 5.161], [5.192, 7.603, 5.949], [6.456, 2.481, 12.189], [0.903, 5.124, 10.102], [3.199, 5.819, 9.029], [1.626, 6.238, 9.162], [2.062, 2.992, 5.514], [9.553, 6.292, 5.923], [6.739, 4.906, 8.322], [4.602, 10.347, 5.958], [10.162, 10.208, 6.391], [0.714, 2.523, 7.701], [4.682, 3.587, 5.077], [3.867, 2.398, 7.42], [7.217, 7.969, 10.176], [2.12, 1.957, 11.995], [0.279, 1.008, 5.594], [8.732, 2.009, 8.836], [8.37, 8.568, 9.221], [3.622, 2.554, 5.8], [1.59, 7.664, 9.937], [7.27, 3.751, 12.785], [9.396, 9.066, 11.93], [6.201, 0.14, 6.126], [4.479, 6.776, 8.793], [1.726, 8.359, 11.401], [2.119, 9.908, 11.198], [4.22, 1.172, 8.446], [3.338, 1.195, 9.751], [7.399, 4.626, 5.189], [4.439, 8.884, 5.251], [8.222, 4.952, 7.636], [5.248, 6.187, 5.155], [5.843, 1.404, 8.806], [1.017, 6.368, 7.631], [5.783, 4.693, 5.572], [9.318, 7.638, 8.259], [0.614, 3.263, 16.537], [10.405, 4.701, 11.328], [0.702, 8.091, 16.758], [5.658, 10.266, 13.348], [1.415, 6.504, 14.51], [8.778, 4.847, 6.09], [9.559, 0.074, 12.5], [7.301, 9.563, 6.629], [8.658, 9.953, 5.85], [0.678, 1.267, 10.052], [2.75, 7.655, 12.4], [10.303, 7.266, 7.015], [7.263, 1.775, 10.967], [10.142, 0.188, 7.945], [4.367, 7.405, 7.32], [7.188, 2.165, 9.413], [7.586, 9.566, 8.231], [0.325, 8.695, 6.361], [10.347, 1.604, 8.712], [0.586, 2.57, 6.086], [4.726, 3.706, 17.153], [6.732, 8.081, 6.226], [6.41, 1.211, 13.196], [4.585, 7.908, 9.987], [8.713, 9.138, 21.677], [5.213, 6.415, 21.876], [1.714, 7.89, 23.262], [4.91, 3.222, 14.454], [3.455, 1.494, 23.686], [10.46, 0.053, 22.156], [5.206, 3.886, 21.679], [10.46, 5.302, 22.163], [5.877, 6.299, 17.624], [5.215, 7.889, 23.266], [3.515, 5.247, 20.068], [6.984, 5.228, 15.181], [6.961, 0.051, 22.163], [1.969, 5.218, 17.827], [6.959, 1.491, 23.691], [6.958, 5.22, 20.075], [10.463, 9.185, 23.629], [1.711, 6.415, 21.874], [2.365, 2.771, 18.886], [2.776, 3.368, 16.894], [1.71, 1.166, 21.87], [9.295, 10.186, 15.365], [8.707, 2.638, 23.267], [0.438, 6.515, 18.017], [3.065, -0.153, 19.806], [3.918, 7.876, 19.465], [8.583, 4.077, 19.456], [0.109, 5.064, 19.872], [1.708, 2.637, 23.263], [6.966, 9.185, 23.639], [10.103, 2.39, 19.269], [1.006, 1.29, 14.404], [3.463, 6.745, 23.686], [9.384, 5.93, 14.027], [3.526, 8.095, 14.921], [1.277, 1.116, 19.203], [7.681, 6.193, 16.857], [8.585, 8.376, 19.659], [10.46, 1.49, 23.687], [3.461, 5.302, 22.161], [8.712, 6.416, 21.875], [5.321, 9.449, 19.401], [0.334, 4.67, 14.953], [8.71, 1.168, 21.874], [10.215, 1.518, 16.071], [9.544, 2.963, 14.512], [3.465, 9.188, 23.637], [10.464, 6.743, 23.69], [6.355, 9.506, 14.573], [8.582, 1.003, 19.106], [5.218, 9.136, 21.681], [5.211, 1.164, 21.877], [6.599, 7.868, 19.719], [8.714, 7.889, 23.264], [6.96, 5.301, 22.164], [8.104, 7.944, 15.944], [8.878, 6.687, 18.597], [3.46, 0.052, 22.16], [6.951, 3.934, 23.64], [1.717, 9.136, 21.676], [1.254, 9.295, 14.396], [5.207, 2.639, 23.265], [7.03, -0.1, 20.082], [10.281, -0.045, 20.058], [5.269, 6.192, 19.443], [8.702, 3.888, 21.682], [6.965, 6.741, 23.691], [1.708, 3.886, 21.68], [7.342, 10.01, 16.263], [10.453, 3.933, 23.636], [3.456, 3.936, 23.637], [5.747, 9.64, 17.555], [9.828, 3.19, 11.127], [3.165, 1.439, 16.256], [7.457, 2.517, 19.535], [0.938, 0.541, 17.392], [9.918, 5.838, 16.375], [8.422, 8.187, 12.878], [2.337, 3.967, 14.948], [8.483, 9.541, 18.144], [6.43, 3.216, 16.032], [7.654, 5.934, 12.996], [4.091, 0.136, 13.708], [2.255, 8.569, 19.924], [7.933, 4.248, 17.516], [0.644, 7.894, 19.486], [0.775, 4.363, 12.738], [1.895, 4.413, 19.646], [10.106, 8.137, 15.002], [8.46, 1.414, 17.107], [6.232, 1.271, 15.993], [5.688, 9.417, 11.929], [4.947, 2.997, 11.785], [9.142, 5.687, 11.418], [2.86, 10.136, 15.342], [10.396, 1.974, 12.755], [3.752, 5.686, 13.528], [3.469, 3.645, 13.158]]}, "run_times": ["melt and quench of 2 cells with the learned potential PET-MAD, 64 runs (170 atoms): 2,707 to 6,638 s each on 4 vCPUs (AMD EPYC, Intel Xeon).", "r²SCAN relaxation, 128 runs (170 atoms): 291 to 1,567 s each on 16 vCPUs (AMD EPYC, Intel Xeon).", "HSE06 single point, 4 runs (170 atoms): 476 to 1,054 s each on 16 vCPUs (AMD EPYC, Intel Xeon)."]}